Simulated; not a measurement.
{"formula": "YAlTiO5", "space_group": "Pbam", "property": "Seebeck coefficient against doping and temperature", "of": {"carriers": "holes"}, "method": {"name": "Boltzmann equation at a constant relaxation time, on r²SCAN's bands with spin–orbit coupling", "program": "The DFT code and BoltzTraP2 26.3.1", "known_error": "In our only tests with gaps over 1 eV in r²SCAN, on three oxides and TiCoSb, whose gaps reach 2.2 eV, it fell short of all 14 measured coefficients, typically by a third. Our checks add no k-points between the lines that a note describes, so a value can occasionally be off by several times what they show, above all where many bands cross near an edge, as in a supercell."}, "notes": ["Each mass is that of one parabolic band with as many holes and the same conductivity or Seebeck coefficient.", "The values without an axis are for grains of all orientations side by side.", "While one sign of carrier conducts, the coefficient depends on how the relaxation time changes with energy, and not on its length. The second set of values has scattering in proportion to the density of states, which in doped crystals missed measurements by more, nearly always falling short, and sometimes had the wrong sign.", "Doping only moves the Fermi level in the static crystal's bands, which is crude at 10²¹ per cm³. Phonon drag and polarons are left out, and whether the crystal can be so doped or so heated isn't calculated.", "The remaining notes are on the crystal's structure and ground state.", "In a wide-gap oxide of Ti, V, Nb, Ta, Mo or W, the gap in r²SCAN is typically 0 to 15% below the measured edge of absorption, by our tests."], "caution": "Some of these results are doubtful; see the notes after them.", "values": {"net_doping_per_cm3": [1e+18, 1e+19, 1e+20, 1e+21], "seebeck_coefficient_microvolt_per_K": {"300 K": [759, 561, 364, 173], "600 K": [825, 627, 428, 232], "900 K": [871, 673, 474, 278]}, "seebeck_coefficient_with_scattering_by_density_of_states_microvolt_per_K": {"300 K": [686, 488, 293, 120], "600 K": [800, 602, 404, 216], "900 K": [860, 661, 463, 270]}, "seebeck_coefficient_by_axis_microvolt_per_K": {"a": {"300 K": [758, 560, 365, 193], "600 K": [841, 642, 444, 248], "900 K": [899, 700, 502, 307]}, "b": {"300 K": [760, 562, 364, 170], "600 K": [808, 609, 410, 210], "900 K": [842, 643, 445, 246]}, "c": {"300 K": [758, 560, 363, 172], "600 K": [845, 646, 448, 254], "900 K": [895, 697, 499, 303]}}, "conductivity_over_relaxation_time_1e18_per_ohm_m_s": {"300 K": [0.0035, 0.035, 0.34, 3.0], "600 K": [0.0021, 0.021, 0.21, 2.0], "900 K": [0.0017, 0.017, 0.17, 1.6]}, "conductivity_over_relaxation_time_by_axis_1e18_per_ohm_m_s": {"a": {"300 K": [0.00097, 0.0097, 0.094, 0.81], "600 K": [0.00065, 0.0065, 0.065, 0.61], "900 K": [0.00056, 0.0056, 0.056, 0.55]}, "b": {"300 K": [0.0056, 0.056, 0.56, 5.0], "600 K": [0.0033, 0.033, 0.32, 3.0], "900 K": [0.0023, 0.023, 0.23, 2.1]}, "c": {"300 K": [0.0038, 0.038, 0.37, 3.3], "600 K": [0.0025, 0.025, 0.24, 2.3], "900 K": [0.0022, 0.022, 0.22, 2.1]}}, "fermi_level_below_the_valence_band_top_eV": {"300 K": [-0.16, -0.1, -0.04, 0.02], "600 K": [-0.4, -0.28, -0.16, -0.03], "900 K": [-0.64, -0.46, -0.28, -0.1]}, "conductivity_mass_in_electron_masses": {"300 K": [8.1, 8.2, 8.3, 9.2], "600 K": [13, 13, 13, 14], "900 K": [17, 17, 17, 18]}, "seebeck_mass_in_electron_masses": {"300 K": [7.8, 7.8, 7.8, 7.6], "600 K": [6.5, 6.5, 6.5, 6.3], "900 K": [6.2, 6.2, 6.2, 6.1]}, "highest_power_factor_over_relaxation_time_1e10_W_per_m_K2_s": {"300 K": 9.1, "600 K": 11, "900 K": 12}, "doping_at_that_power_factor_per_cm3": {"300 K": 9e+20, "600 K": 1e+21, "900 K": 1e+21}, "seebeck_coefficient_at_that_power_factor_microvolt_per_K": {"300 K": 179, "600 K": 232, "900 K": 278}, "gap_of_these_bands_eV": 3.93}, "structure": {"cell": {"a": 7.351, "b": 8.407, "c": 5.659}, "sites": [["Y", "4g", 0.1411, 0.3296, 0], ["Al", "4e", 0, 0, 0.243], ["Ti", "4h", 0.1236, 0.6464, 0.5], ["O", "4f", 0, 0.5, 0.2775], ["O", "4g", 0.1599, 0.0583, 0], ["O", "4h", 0.1496, 0.0723, 0.5], ["O", "8i", 0.1084, 0.7945, 0.2511]], "relaxed_in": "r²SCAN", "starting_structure": "a guess, made by putting other elements into another crystal's structure, and relaxing or resizing it with learned potentials"}, "ground_state": {"method": "r²SCAN", "program": "dft", "energy_above_hull_meV_per_atom": 0, "magnetic_order": "none"}, "notes_on_the_results": {"notes": ["The holes are so heavy that they may hop rather than move in bands, which the calculation assumes.", "The bands have a gap of 3.93 eV, against a gap of 3.93 eV without spin–orbit coupling.", "Within 0.3 eV of their top, the valence bands have maxima at the zone-boundary point k = (0, 0, 0.5) (one valley), at the zone-boundary point k = (0, 0, 0.5) (one valley, 0.04 eV lower), at Γ (one valley, 0.06 eV lower), at a point near k = (0, 0, 0.1) (one valley, 0.10 eV lower) and further off at other points. Here k is in the reciprocal axes of the conventional cell. Valleys with a barrier of under 15 meV between them count as one. Where two bands cross, the interpolation can make the crossing look like a valley.", "The sums count the calculated bands' states within 1.2 eV of the band edges, with BoltzTraP2's limit on the Fermi function's argument (fd._FD_XMAX) set to 60. For the second set, our script finds the mean squared velocity at each energy in bins of 0.005 meV, on up to eight randomly shifted k-meshes.", "BoltzTraP2 interpolated the bands from 189 k-points that symmetry leaves distinct, and misses further points near the edges by about 1 meV. The crystal's lattice planes lie up to 8.4 Å apart, so each k-point near a band edge was put on a line of 12 across the zone, at right angles to those planes. As a check, the sums were repeated with lines of half as many, and with a Fourier series that is smoother from one line to the next, each time with other random shifts. That changes the given tables of Seebeck coefficients and conductivities by 2% or less, with a coefficient's size taken as at least 86 μV/K and at most 500.", "The highest power factor is sought among the dopings of 10¹⁷ to 10²¹ per cm³ that give the coefficient the carriers' own sign, and leave the Fermi level within 0.5 eV of the gap. At 600 and 900 K it is still rising at one of those limits."]}, "run_times": {"this_property": ["r²SCAN+SOC single point with band energies, 2 runs (32 atoms, 24 k-points): 30 s (bands at 68 k-points) and 49 s (bands at 30 k-points) on 16 vCPUs.", "r²SCAN+SOC single point with band energies (32 atoms, 24 k-points, bands at 137 k-points): 2.9 min on 16 vCPUs (Intel Xeon).", "BoltzTraP2, band interpolation and Boltzmann transport, 3 runs (32 atoms, 32 bands): from 29 s to 32 s (both of those: 189 irreducible k-points) on 4 vCPUs (AMD EPYC), summing to 92 s.", "BoltzTraP2, band interpolation and search for valleys (32 atoms, 32 bands, 58 irreducible k-points): 2 s on 4 vCPUs (AMD EPYC).", "Together these used 73 vCPU-minutes."]}}